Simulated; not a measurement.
{"material": "amorphous SiO₂/largely crystalline HfO₂ with an oxide layer of 75% Y and 25% Nb", "family": "dipole layers between amorphous silica and largely crystalline hafnia", "design": {"dopant": "Nb", "codopant": "Y", "share": 75}, "added_cations_1e14_per_cm2": {"Nb": 1.81, "Y": 5.44}, "method": "Learned potentials made this structure. NEP89 quenched the two films, and PET-MAD relaxed them, and then, with every mass set to 25 u, melted the middle of the stack at 5000 K, held it at 3200 K for 4.5 ps, cooled it to 1400 K in 9 ps and then to 100 K, and relaxed it. r²SCAN at 500 eV (PAW, Γ point, dipole correction) then relaxed it for up to 12 steps, towards 0.12 eV/Å. Atoms tagged 0 stayed where the potentials put them, and those tagged 2 moved as one body. The undoped stacks' and crystalline oxides' values were calculated beforehand in the DFT code, with the same PAW files. A threshold shift is the vacuum step of a blank, which is the same stack with a layer of HfO₂, less this stack's.", "check_against_measurements": "This method missed its check: for six elements, differences between mean shifts were 0.32 V off, where 0.25 was allowed and predicting no change gives 0.44. That supports a large change's direction, and not its size. The other quantities are unchecked. No measured shift was compared for Nb. Measured with Y alone, in other stacks: −0.14 V for 0.1 nm of its oxide, and −0.22 V for 0.7 nm (Zheng et al., IEEE Transactions on Electron Devices, 2022).", "limits": "There is no silicon channel, gate metal or fixed charge, and the layer was put at the interface by hand. The potentials have no explicit long-range electrostatics. PET-MAD's energies favour large dipoles more than r²SCAN's do, so it probably exaggerates differences between layers. The slab's free faces can set its gap. The melt's height is fixed by an assumed volume for each oxide, which the added thickness mostly repeats.", "note": "This is one small glass. Its step scatters from glass to glass by 0.6 to 1.2 V, depending on the layer, so only the mean of many is a prediction. A state's shares are as the DFT code divides it among the atoms, and another division would give other shares.", "zero_of_the_shifts": "The blank only adds HfO₂ to HfO₂, which should shift nothing, yet its vacuum step lies 0.26 ± 0.05 V from that of the stack with no layer, for an unknown cause. So the zero of these shifts is unsure by about that much, and those from the blank were mostly more negative than the measured ones.", "threshold_shift_of_all_cells_V": {"mean": -0.374, "standard_error": 0.071, "cells": 128, "mean_from_the_stack_with_no_layer": -0.109}, "r2SCAN": {"vacuum_step_hafnia_less_silica_eV": -0.896, "slab_gap_eV": 3.531, "highest_filled_state_shares": {"Si": 0.0, "O": 0.94, "Hf": 0.05, "Nb": 0.01, "Y": 0.0}, "lowest_empty_state_shares": {"Si": 0.0, "O": 0.32, "Hf": 0.14, "Nb": 0.51, "Y": 0.03}, "threshold_shift_V": -1.245, "largest_force_left_eV_per_angstrom": 0.101, "dopants": {"Nb": {"effective_coordination_number": 4.69, "oxygen_bond_angstrom": 1.923, "share_of_its_oxygens_on_Si": 0.0, "share_of_its_oxygens_on_Hf": 0.73}, "Y": {"effective_coordination_number": 5.47, "oxygen_bond_angstrom": 2.281, "share_of_its_oxygens_on_Si": 0.38, "share_of_its_oxygens_on_Hf": 0.67}}, "Si_O_Si_bridges": 44, "oxygens_on_one_Si": 9, "O_O_bonds": 0}, "structure_from_the_learned_potentials": {"cell_angstrom": [10.5, 10.5, 29.0], "elements": "Si Si O O O Si O Si Si O O Si O O Si O O O O O O Si O O Si Si Si Si O O O Si O O O O Si O Si O O O O O Si O O O Si O O Si O Si O O Si O O O Si O Si O O O O O Si O Si O Hf O Hf O O O O O O O O O Hf Hf Hf Hf O O O O O O O Hf Hf Hf O O O O O Hf Hf O O O O Hf O Hf O O O Hf O Hf Hf O Hf O O Hf O O O O Hf Hf Hf O Hf O O O O O Hf O Hf O O O Nb Y Y Y O Nb O O O O Y O O O O O Y O O O Y O", "tags": "1101001110111000010010110100001001100010000000110111110001011111001110111111111111212121212221121122212222212222121221221212122121211121211112221111111111111111111111", "positions_angstrom": [[8.258, 5.026, 12.914], [5.764, 7.554, 9.34], [6.332, 1.3, 5.017], [3.849, 4.561, 11.904], [5.314, 8.679, 8.224], [4.929, 1.329, 5.871], [4.176, 2.403, 10.425], [7.536, 3.715, 10.264], [1.919, 7.191, 13.716], [9.841, 3.925, 6.744], [6.022, 4.241, 10.448], [8.523, 1.261, 11.332], [1.388, 3.514, 11.315], [1.359, 10.039, 5.264], [8.41, 9.022, 7.211], [3.289, 8.158, 5.444], [5.456, 6.79, 6.24], [8.471, 4.353, 11.432], [3.045, 9.826, 7.457], [9.927, 9.384, 6.782], [4.518, 6.662, 9.836], [8.284, 3.799, 7.206], [1.916, 1.143, 10.314], [1.07, 6.751, 15.101], [10.483, 0.13, 5.909], [9.769, 7.687, 12.518], [7.74, 1.018, 5.791], [6.879, 6.454, 6.935], [4.402, 2.863, 5.951], [0.426, 1.409, 6.779], [10.024, 1.694, 10.94], [3.821, 6.833, 6.223], [3.861, 0.31, 5.18], [5.557, 2.814, 12.694], [8.69, 3.938, 14.116], [8.003, 7.577, 6.606], [0.567, 2.962, 7.17], [3.082, 6.84, 7.701], [0.845, 2.373, 10.282], [7.867, 2.301, 6.778], [8.279, 9.181, 8.803], [9.19, 0.723, 5.038], [6.716, 6.516, 8.554], [3.444, 5.372, 5.596], [4.472, 10.071, 8.23], [1.948, 3.514, 6.596], [8.212, 1.568, 12.899], [4.189, 10.395, 9.788], [2.856, 9.693, 5.826], [9.393, 6.186, 13.11], [7.478, 2.1, 10.447], [3.461, 5.829, 8.911], [6.616, 8.203, 10.549], [8.923, 2.307, 14.165], [8.104, 3.951, 8.798], [0.556, 2.949, 8.788], [3.469, 4.04, 6.546], [0.867, 7.998, 12.657], [7.447, 10.14, 6.573], [8.964, 8.734, 13.396], [4.943, 3.459, 11.358], [2.189, 8.846, 14.6], [2.258, 4.882, 11.504], [1.771, 5.743, 12.745], [3.98, 4.497, 8.051], [5.157, 0.792, 7.404], [2.293, 5.487, 9.978], [8.21, 10.216, 11.141], [3.473, 0.98, 10.752], [7.414, 4.981, 6.51], [8.12, 8.817, 10.369], [9.25, 7.814, 10.96], [8.739, 4.006, 18.704], [10.352, 4.941, 19.55], [8.966, 8.84, 18.467], [4.608, 1.915, 17.804], [9.651, 7.86, 20.142], [3.589, 7.049, 13.89], [9.007, 2.778, 20.305], [3.586, 3.678, 14.846], [3.003, 0.05, 19.606], [9.231, 10.478, 19.919], [2.408, 9.528, 23.974], [0.666, 1.788, 18.803], [2.406, 2.844, 22.449], [4.305, 1.706, 19.827], [5.905, 8.093, 22.454], [0.832, 6.759, 19.769], [4.156, 6.69, 21.968], [8.169, 10.41, 17.406], [9.407, 9.524, 23.979], [7.656, 9.212, 22.162], [2.405, 1.468, 23.921], [7.169, 7.89, 18.266], [7.982, 5.404, 17.42], [4.158, 0.179, 23.546], [1.121, 8.514, 16.445], [5.219, 1.094, 13.766], [2.406, 6.718, 23.924], [0.656, 9.211, 22.159], [0.659, 6.69, 21.968], [6.778, 5.519, 13.171], [0.656, 3.961, 22.156], [5.906, 2.845, 22.449], [7.657, 0.177, 23.547], [2.404, 4.276, 23.975], [7.654, 6.692, 21.968], [5.978, 2.633, 20.394], [4.155, 1.44, 21.965], [7.657, 5.428, 23.548], [0.659, 1.44, 21.963], [9.406, 2.844, 22.448], [10.14, 3.724, 17.296], [5.908, 4.273, 23.978], [5.862, 0.248, 19.403], [4.156, 5.428, 23.55], [7.658, 1.44, 21.964], [4.218, 6.359, 19.926], [0.657, 5.427, 23.547], [9.407, 6.715, 23.922], [0.874, 0.214, 19.87], [4.157, 3.962, 22.161], [2.456, 7.905, 20.264], [9.406, 8.094, 22.453], [2.594, 2.735, 20.289], [4.159, 9.214, 22.158], [9.406, 1.464, 23.917], [10.482, 1.99, 14.286], [2.407, 8.094, 22.452], [4.397, 9.208, 18.754], [0.657, 0.179, 23.545], [1.813, 1.607, 16.101], [7.646, 1.254, 19.948], [7.602, 2.36, 18.167], [5.906, 9.522, 23.983], [3.688, 0.612, 14.93], [9.407, 4.274, 23.976], [5.691, 6.566, 15.839], [6.407, 1.074, 17.007], [5.431, 9.791, 17.064], [1.466, 3.738, 18.928], [5.907, 1.462, 23.916], [7.657, 3.962, 22.159], [5.904, 6.713, 23.924], [3.474, 2.472, 16.204], [4.314, 8.764, 15.397], [10.212, 1.405, 16.76], [8.347, 9.561, 15.152], [0.078, 10.082, 15.544], [6.279, 6.432, 17.636], [0.722, 6.843, 17.752], [0.446, 9.614, 18.222], [2.917, 8.988, 17.157], [8.252, 1.539, 15.464], [4.858, 5.296, 14.044], [9.299, 7.983, 16.538], [6.171, 9.976, 14.39], [2.708, 3.735, 17.426], [3.626, 0.636, 12.337], [4.427, 7.216, 18.086], [1.625, 0.441, 14.118], [2.442, 5.357, 19.732], [5.742, 5.29, 19.081], [5.311, 8.091, 20.26], [9.918, 5.816, 16.167], [5.595, 2.126, 15.493]]}, "structure_after_r2SCAN": {"cell_angstrom": [10.5, 10.5, 29.0], "elements": "Si Si O O O Si O Si Si O O Si O O Si O O O O O O Si O O Si Si Si Si O O O Si O O O O Si O Si O O O O O Si O O O Si O O Si O Si O O Si O O O Si O Si O O O O O Si O Si O Hf O Hf O O O O O O O O O Hf Hf Hf Hf O O O O O O O Hf Hf Hf O O O O O Hf Hf O O O O Hf O Hf O O O Hf O Hf Hf O Hf O O Hf O O O O Hf Hf Hf O Hf O O O O O Hf O Hf O O O Nb Y Y Y O Nb O O O O Y O O O O O Y O O O Y O", "tags": "1101001110111000010010110100001001100010000000110111110001011111001110111111111111212121212221121122212222212222121221221212122121211121211112221111111111111111111111", "positions_angstrom": [[8.151, 4.979, 12.867], [5.739, 7.541, 9.333], [6.332, 1.3, 5.017], [3.787, 4.557, 11.807], [5.314, 8.679, 8.224], [4.929, 1.329, 5.871], [4.061, 2.4, 10.339], [7.465, 3.659, 10.219], [1.833, 7.181, 13.611], [9.841, 3.925, 6.744], [5.953, 4.197, 10.347], [8.451, 1.235, 11.272], [1.35, 3.468, 11.289], [1.359, 10.039, 5.264], [8.41, 9.022, 7.211], [3.289, 8.158, 5.444], [5.456, 6.79, 6.24], [8.378, 4.273, 11.409], [3.045, 9.826, 7.457], [9.927, 9.384, 6.782], [4.494, 6.648, 9.831], [8.284, 3.799, 7.206], [1.832, 1.084, 10.273], [0.984, 6.727, 14.984], [10.483, 0.13, 5.909], [9.678, 7.604, 12.447], [7.74, 1.018, 5.791], [6.879, 6.454, 6.935], [4.402, 2.863, 5.951], [0.426, 1.409, 6.779], [9.951, 1.691, 10.906], [3.821, 6.833, 6.223], [3.861, 0.31, 5.18], [5.48, 2.8, 12.588], [8.551, 3.907, 14.086], [8.003, 7.577, 6.606], [0.567, 2.962, 7.17], [3.082, 6.84, 7.701], [0.789, 2.337, 10.264], [7.867, 2.301, 6.778], [8.279, 9.181, 8.803], [9.19, 0.723, 5.038], [6.716, 6.516, 8.554], [3.444, 5.372, 5.596], [4.472, 10.071, 8.23], [1.948, 3.514, 6.596], [8.078, 1.573, 12.816], [4.161, 10.383, 9.779], [2.856, 9.693, 5.826], [9.315, 6.11, 13.067], [7.406, 2.036, 10.348], [3.439, 5.821, 8.902], [6.57, 8.205, 10.545], [8.8, 2.279, 14.093], [8.104, 3.951, 8.798], [0.556, 2.949, 8.788], [3.469, 4.04, 6.546], [0.764, 7.937, 12.54], [7.447, 10.14, 6.573], [8.847, 8.641, 13.306], [4.861, 3.442, 11.262], [2.074, 8.831, 14.448], [2.191, 4.854, 11.438], [1.693, 5.713, 12.666], [3.98, 4.497, 8.051], [5.157, 0.792, 7.404], [2.232, 5.472, 9.918], [8.207, 10.175, 11.133], [3.393, 0.967, 10.698], [7.414, 4.981, 6.51], [8.083, 8.786, 10.352], [9.175, 7.72, 10.887], [8.587, 3.962, 18.56], [10.208, 4.89, 19.406], [8.851, 8.773, 18.33], [4.481, 1.869, 17.647], [9.544, 7.797, 19.991], [3.5, 7.041, 13.769], [8.896, 2.701, 20.128], [3.456, 3.645, 14.696], [2.882, -0.018, 19.451], [9.126, 10.401, 19.779], [2.3, 9.442, 23.798], [0.569, 1.711, 18.68], [2.298, 2.758, 22.272], [4.184, 1.64, 19.667], [5.797, 8.007, 22.278], [0.718, 6.68, 19.615], [4.048, 6.604, 21.792], [8.044, 10.349, 17.297], [9.299, 9.438, 23.803], [7.547, 9.126, 21.985], [2.297, 1.382, 23.745], [7.054, 7.838, 18.114], [7.87, 5.364, 17.254], [4.05, 0.093, 23.37], [1.006, 8.474, 16.309], [5.126, 1.097, 13.681], [2.298, 6.632, 23.748], [0.548, 9.126, 21.982], [0.551, 6.605, 21.791], [6.681, 5.506, 13.083], [0.548, 3.876, 21.98], [5.798, 2.759, 22.272], [7.549, 0.092, 23.371], [2.296, 4.191, 23.799], [7.546, 6.606, 21.792], [5.867, 2.555, 20.222], [4.047, 1.355, 21.788], [7.548, 5.342, 23.371], [0.55, 1.354, 21.787], [9.298, 2.758, 22.272], [10.012, 3.653, 17.18], [5.799, 4.187, 23.802], [5.737, 0.19, 19.236], [4.048, 5.342, 23.373], [7.549, 1.354, 21.788], [4.093, 6.274, 19.754], [0.549, 5.342, 23.37], [9.299, 6.629, 23.745], [0.761, 0.133, 19.742], [4.048, 3.876, 21.984], [2.353, 7.828, 20.091], [9.298, 8.008, 22.276], [2.489, 2.678, 20.122], [4.051, 9.128, 21.981], [9.298, 1.378, 23.741], [10.357, 1.964, 14.158], [2.299, 8.008, 22.275], [4.29, 9.14, 18.618], [0.549, 0.093, 23.368], [1.681, 1.579, 15.977], [7.537, 1.181, 19.774], [7.474, 2.31, 18.01], [5.798, 9.436, 23.806], [3.591, 0.593, 14.84], [9.299, 4.189, 23.8], [5.578, 6.524, 15.693], [6.285, 1.022, 16.865], [5.308, 9.74, 16.919], [1.315, 3.671, 18.784], [5.799, 1.376, 23.74], [7.549, 3.876, 21.982], [5.795, 6.627, 23.747], [3.349, 2.449, 16.068], [4.204, 8.756, 15.249], [10.098, 1.336, 16.676], [8.243, 9.513, 15.045], [-0.04, 10.047, 15.402], [6.162, 6.376, 17.482], [0.601, 6.793, 17.602], [0.327, 9.562, 18.061], [2.808, 8.922, 17.008], [8.138, 1.491, 15.371], [4.754, 5.283, 13.948], [9.194, 7.934, 16.393], [6.085, 9.996, 14.301], [2.568, 3.694, 17.291], [3.544, 0.64, 12.276], [4.319, 7.152, 17.934], [1.513, 0.445, 14.021], [2.316, 5.28, 19.568], [5.619, 5.213, 18.912], [5.207, 8.007, 20.099], [9.817, 5.762, 16.029], [5.482, 2.147, 15.378]]}, "run_times": ["melt and quench of 2 cells with the learned potential PET-MAD, 64 runs (166 atoms): 2,129 to 5,341 s each on 4 vCPUs (AMD EPYC, Intel Xeon).", "r²SCAN relaxation, 128 runs (166 atoms): 112 to 781 s each on 16 vCPUs (AMD EPYC, Intel Xeon).", "HSE06 single point, 4 runs (166 atoms): 390 to 720 s each on 16 vCPUs (AMD EPYC, Intel Xeon)."]}